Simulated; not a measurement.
{"formula": "Cs2TeI6", "space_group": "Fm-3m", "property": "relaxed structure and ground state", "method": {"name": "vdW-DF3-opt2", "program": "VASP 6.6.1", "in_general": "The crystal is relaxed with density functional theory in VASP, a plane-wave PAW code, using vdW-DF3-opt2, a nonlocal van der Waals functional, with spin. DFT starts from a learned potential's guess (PET-MAD or PET-OMat) where that lies near the starting structure, and from the starting structure too where the guess goes far. A few collinear magnetic orders are tried wherever a moment survives, and the relaxation keeps the starting symmetry unless such an order lowers it. All this is at 0 K, for perfectly ordered crystals, without zero-point energy, spin–orbit coupling or a Hubbard U. VASP gives the energies, forces and stresses, and our own optimiser moves the atoms and the cell, with the stress corrected for the finite cutoff.", "caveats": ["Spin–orbit coupling, which is left out, may narrow this gap. In our tests on 207 iodides, pooled over methods from PBE and r²SCAN to hybrids and G₀W₀, it took 0.2 eV off the gap in the median, and up to 0.5."]}, "values": {"volume_Å3_per_atom": 43.58, "density_g_per_cm3": 4.89, "formation_energy_eV_per_atom": -0.848, "band_gap_eV": 1.06, "least_direct_gap_eV": 1.43, "magnetic_order": "none"}, "structure": {"cell": {"a": 11.62}, "sites": [["Cs", "8c", 0.25, 0.25, 0.25], ["Te", "4a", 0, 0, 0], ["I", "24e", 0.2544, 0, 0]], "relaxed_in": "vdW-DF3-opt2", "starting_structure": "a calculated one from the Materials Project", "before_relaxation": {"space_group": "Fm-3m", "cell": {"a": 11.865}, "sites": [["Cs", "8c", 0.25, 0.25, 0.25], ["Te", "4a", 0, 0, 0], ["I", "24e", 0.2493, 0, 0]]}}, "measured": ["Measured at an unlisted temperature: a = 11.700 Å (Manojlovic, Bulletin of the Institute of Nuclear Sciences Boris Kidrich 6, 149, 1956; COD 1534979). The relaxed volume is 2.0% smaller. Only the cell is compared, since that entry's coordinates are uncertain."], "notes_on_the_results": {"notes": ["Relaxed Cs₂TeI₆: space group Fm-3m, 9 atoms in the primitive cell, 43.58 Å³ per atom, 4.89 g/cm³", "Neighbours: Cs has 12 I at 4.11 Å [CsI₁₂ cuboctahedron]. Te has 6 I at 2.96 Å [TeI₆ octahedron]. I has 1 Te at 2.96 Å and 4 Cs at 4.11 Å.", "Formation energy: −0.848 eV per atom, from bcc Cs (space group Im-3m), trigonal Te (space group P3_121) and solid I₂ (space group Cmce).", "Magnetism: no moments survive from a start with parallel spins.", "Band gap (vdW-DF3-opt2): 1.06 eV, indirect, from Γ to L. The least direct gap is 1.43 eV, at L. Spin–orbit coupling, which is left out, may narrow this gap. In our tests on 207 iodides, pooled over methods from PBE and r²SCAN to hybrids and G₀W₀, it took 0.2 eV off the gap in the median, and up to 0.5."]}, "run_times": {"this_calculation": ["VASP, vdW-DF3-opt2 single point (9 atoms, 16 k-points, spin-polarised, light settings): 64 s on 16 vCPUs (AMD EPYC).", "The learned potential PET-OMat, finite-difference Hessian to precondition DFT's relaxation, 2 runs (9 atoms): 9 to 11 s each on 4 vCPUs (Intel Xeon).", "VASP, vdW-DF3-opt2 relaxation, 2 runs (9 atoms): 2.1 min (4×4×4 k-mesh, 3 steps) and 4.2 min (16 k-points, 5 steps) on 16 vCPUs (AMD EPYC).", "VASP, vdW-DF3-opt2 single point with band energies (9 atoms, 3×3×3 k-mesh, bands at 35 k-points): 88 s on 16 vCPUs (AMD EPYC).", "Together these used 2.4 vCPU-hours."]}}